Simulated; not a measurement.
{"material": "amorphous B₆₀H₃₄Si₆ at 1.976 g/cm³", "nominal_atomic_percent": {"B": 60.0, "H": 34.0, "Si": 6.0}, "how_its_cells_were_made": "Learned potentials (NEPs) cooled 6 melts of about 131 atoms (starting temperature 2000 to 2400 K) at 4.4 to 5.2 K/ps, at the stated density. Of several coolings of each, the amorphous one of lowest energy was annealed by the learned potential PET-MAD. The amorphous ones were 6 from NEP89. VASP, in r²SCAN+rVV10 without spin, then relaxed each glass's atoms at 0 K. Springs hindered gas molecules from forming while it was hot. The density is an input. So fast a quench leaves far more dangling bonds than a real film has, and the composition may really crystallise or unmix.", "cell": "Number 2 of 6. One cell's values scatter about the glass's.", "atoms_in_the_cell": {"B": 78, "H": 44, "Si": 8}, "structure": {"method": "A learned potential's quench, last relaxed in r²SCAN+rVV10 by our DFT code.", "cubic_cell_side_angstrom": 9.777, "positions_angstrom": {"B": [[3.37, 0.84, 4.4], [8.24, 7.76, 3.33], [5.91, 9.76, 3.12], [8.41, 7.16, 4.99], [1.02, 9.09, 0.98], [3.04, 7.53, 8.79], [5.5, 9.64, 6.1], [3.49, 7.02, 0.68], [1.28, 7.27, 8.51], [4.67, 9.42, 4.5], [4.28, 7.57, 4.42], [0.51, 1.52, 3.27], [6.32, 2.34, 0.55], [3.27, 3.77, 3.68], [4.33, 8.38, 9.76], [3.43, 2.07, 3.16], [8.24, 8.75, 6.13], [2.42, 9.56, 1.8], [6.99, 6.84, 4.11], [1.06, 1.24, 6.22], [0.97, 4.1, 5.6], [6.67, 8.57, 6.88], [5.5, 6.43, 5.01], [5.99, 2.09, 8.57], [6.48, 0.62, 4.71], [4.83, 8.43, 3.0], [7.35, 1.56, 7.63], [2.89, 3.64, 5.59], [9.06, 8.65, 4.58], [0.0, 2.64, 6.12], [7.18, 1.1, 9.34], [1.85, 2.51, 2.51], [7.73, 9.55, 3.43], [1.64, 2.8, 6.6], [5.27, 7.9, 6.02], [8.33, 1.87, 0.69], [2.14, 0.45, 0.1], [7.98, 5.41, 8.88], [8.28, 0.37, 5.02], [9.27, 4.3, 8.35], [6.57, 8.11, 2.74], [1.49, 0.51, 4.63], [6.41, 5.19, 9.74], [3.92, 2.47, 4.71], [0.41, 4.49, 3.91], [5.6, 3.71, 9.23], [1.7, 4.26, 2.82], [9.44, 2.97, 4.36], [6.43, 4.82, 8.09], [2.53, 6.62, 7.36], [3.76, 0.06, 0.68], [6.85, 7.14, 5.88], [0.3, 3.27, 2.71], [2.07, 7.67, 1.6], [2.23, 0.86, 3.07], [1.4, 8.96, 8.98], [3.76, 8.4, 1.66], [2.02, 6.46, 0.1], [6.17, 4.0, 1.16], [7.74, 4.8, 1.15], [9.65, 1.37, 4.98], [5.43, 6.83, 3.36], [2.03, 4.75, 4.41], [8.65, 2.84, 7.41], [7.41, 3.16, 1.91], [7.19, 3.46, 3.58], [8.98, 3.42, 1.39], [7.91, 4.42, 7.32], [9.21, 8.3, 1.12], [9.21, 4.62, 0.2], [2.85, 1.7, 5.94], [8.74, 1.52, 8.67], [6.69, 3.19, 7.36], [0.74, 7.61, 0.3], [9.56, 2.94, 9.51], [7.14, 0.37, 6.38], [0.99, 8.66, 4.78], [3.24, 9.37, 8.81]], "H": [[3.58, 4.28, 6.31], [0.46, 6.92, 7.72], [4.88, 1.62, 8.34], [6.74, 7.82, 1.6], [8.15, 8.48, 0.62], [2.06, 5.29, 0.0], [0.27, 5.35, 0.58], [0.47, 4.78, 7.91], [8.96, 7.41, 2.29], [8.13, 4.85, 6.24], [5.45, 8.2, 9.44], [5.16, 6.02, 2.48], [6.87, 9.75, 9.62], [3.7, 6.76, 7.98], [4.43, 3.82, 9.09], [9.12, 6.33, 5.44], [5.84, 6.2, 0.14], [0.9, 8.28, 5.97], [5.17, 5.35, 5.38], [2.3, 5.88, 4.6], [7.3, 4.66, 3.76], [0.66, 5.03, 6.26], [3.53, 4.24, 1.12], [7.86, 5.69, 1.91], [3.01, 9.08, 6.38], [3.29, 7.0, 4.01], [1.69, 7.11, 2.57], [2.16, 2.51, 1.33], [6.64, 8.33, 8.03], [1.89, 4.99, 1.93], [4.65, 7.5, 6.93], [8.16, 3.03, 4.42], [1.82, 3.11, 7.74], [8.2, 6.57, 8.75], [5.68, 5.5, 7.49], [4.27, 2.19, 2.24], [9.09, 8.71, 7.11], [1.45, 7.68, 4.18], [2.87, 3.21, 9.36], [7.14, 6.27, 6.58], [2.52, 5.44, 7.36], [9.49, 5.43, 3.78], [4.12, 6.06, 0.94], [6.0, 3.21, 6.29]], "Si": [[5.91, 2.5, 4.71], [9.01, 0.53, 2.03], [1.68, 2.37, 9.55], [4.51, 4.44, 2.2], [3.96, 0.52, 7.17], [2.55, 7.8, 5.67], [0.25, 0.24, 7.78], [5.25, 1.02, 1.52]]}}, "density": {"method": "It's an input.", "g_per_cm3": 1.98}, "pressure": {"method": "The static pressure at that density, in r²SCAN+rVV10 by our DFT code.", "known_error": "It was within 1.5 GPa of VASP's in 19 films. It depends on the quench, and isn't a prediction of a deposited film's stress.", "gpa": 5.8}, "thermal_conductivity": {"method": "Calculated by the harmonic theory of Allen and Feldman, in r²SCAN+rVV10 without spin, by our plane-wave PAW DFT code. That relaxed the cell's atoms again at its volume, to 0.003 eV/Å, and found its force constants by perturbation theory, at 500 eV and the k-point (¼, ¼, ¼). They were interpolated to 4×4×4 wavevectors, with the long-ranged forces of the Born charges. A mode's diffusivity sums its couplings to the others by the heat flux, and we gave that sum's delta function a Gaussian's standard deviation of 2 meV, which is four spacings of the lower half of the modes. The modes have Bose–Einstein statistics, and the structure is frozen at every temperature. Anharmonicity, the long free paths of sound waves, any electrons' heat and a film's interfaces are left out.", "known_error": "It failed its check, and can read far too low. For 17 films of silicon nitride, silicon and carbon at room temperature, it gave a median 0.7 of the measured value, and 0.4 to 1.0 for eight in ten. It told them apart no better than one constant does. Hydrogenated silicon came out at a third of the measured value, and a bulk diamond-like carbon at under a tenth. Three carbon films read 0.8 to 1.5 at room temperature, and 0.4 to 0.9 at 100 K.", "cautions": ["Some of these results are doubtful; see the notes after them."], "at_300_k_w_per_m_k": 0.868, "along_x_y_and_z_at_300_k_w_per_m_k": [1.04, 0.549, 1.01], "by_temperature_w_per_m_k": {"100 K": 0.378, "150 K": 0.541, "200 K": 0.672, "250 K": 0.78, "300 K": 0.868, "400 K": 0.994, "500 K": 1.07, "600 K": 1.12}, "notes_on_the_results": {"cautions": ["In this cell, halving or doubling the Gaussian changes the value at 300 K by 15%.", "In this cell, halving or doubling the Gaussian changes the value at 100 K by 34%."]}}, "dielectric_response": {"method": "Perturbation theory in r²SCAN+rVV10 by our DFT code, on a shifted 2×2×2 mesh, with the ions' part from the harmonic modes at Γ. One soft mode can dominate that part in a cell.", "known_error": "These weren't checked against measurements, and defect levels in a quenched cell's gap can inflate them. In 16 cells the electronic constant was a median 7% above that of a method in VASP, and the static one 11%.", "electronic_dielectric_constant": 8.0, "static_dielectric_constant": 13.1, "mean_born_charges_e": {"B": -0.03, "H": -0.37, "Si": 2.32}}, "run_times": ["r²SCAN+rVV10 relaxation, perturbation theory with a field and Allen–Feldman sums in our DFT code (130 atoms): 596 s on 16 vCPUs (AMD EPYC)."]}